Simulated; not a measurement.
{"formula": "Ti2Ni2InBi", "space_group": "I-42d", "property": "band gap", "method": {"name": "HSE06, without phonons or spin–orbit coupling, but for the values that name the coupling", "program": "dft", "known_error": "In our tests on eight compounds of Cr, Fe, Co or Ni without moments, HSE06's gap was always wider than the measured one, by 0.5 to 2.3 eV, about as much as it lay above plain r²SCAN's."}, "notes": ["The change that spin–orbit coupling makes to the gap is from HSE06 made self-consistent with it."], "structure": {"cell": {"a": 5.971, "c": 11.973}, "sites": [["Ti", "8c", 0, 0, 0.2436], ["Ni", "8d", 0.2489, 0.25, 0.125], ["In", "4a", 0, 0, 0], ["Bi", "4b", 0, 0, 0.5]], "relaxed_in": "r²SCAN", "starting_structure": "a calculated one from the Open Quantum Materials Database"}, "values": {"band_gap_eV": 0.52, "gap_type": "direct", "valence_top_at": "Γ", "conduction_bottom_at": "Γ", "least_direct_gap_eV": 0.52, "band_gap_with_spin_orbit_eV": 0.51, "least_direct_gap_with_spin_orbit_eV": 0.51}, "ground_state": {"method": "r²SCAN", "program": "dft", "energy_above_hull_meV_per_atom": 0, "band_gap_eV": 0.47, "band_gap_with_spin_orbit_eV": 0.46, "magnetic_order": "none"}, "notes_on_the_results": {"notes": ["The coupling changes the ground state's gap, and its direct gaps on average, by so little that the bands are taken not to be inverted by it."]}, "run_times": {"this_property": ["HSE06 single point with band energies (12 atoms, 75 k-points, bands at 6 k-points): 59 s on 16 vCPUs (AMD EPYC).", "HSE06+SOC single point with band energies (12 atoms, 75 k-points, bands at 1 k-point): 5.8 min on 32 vCPUs (AMD EPYC).", "Together these used 3.4 vCPU-hours."]}}